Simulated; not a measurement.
{"formula": "GdTcSi", "space_group": "P4/nmm", "property": "electric field gradients and quadrupole couplings", "method": {"name": "r²SCAN", "program": "dft", "known_error": "In our tests on 74 crystals, none a known magnet or with a U, 83 quadrupole couplings lay typically 10% from the measured ones, but small ones can be far off, and in four salts with nearly degenerate d orbitals Fe's Mössbauer splittings were mostly 1.6 to 3 times too large."}, "notes": ["The gradients are for atoms at rest. Vzz is the tensor's principal value of largest size. A coupling is the size of eQVzz/h, for the isotope's tabulated quadrupole moment Q (Stone, IAEA, INDC(NDS)-0833, 2021).", "Spin–orbit coupling is left out, which can move the gradients at and beside Gd. In our tests it moved some heavy elements' by next to nothing, and Bi's in Bi₂Se₃ by over half.", "The gradient at Gd is less sure than the known error says: in our tests on three metals, Gd's was 0.4 to 1.6 times the measured one.", "The gradients are those of the magnetic state, whose order, uneven filling of the orbitals or slight distortion can give a site a gradient or an asymmetry that the structure's symmetry forbids. Where it makes a site's atoms differ, the largest is given. An NQR line leaves out the hyperfine field of that order, which would split it.", "The remaining notes are on the crystal's structure and ground state.", "r²SCAN can choose the wrong magnetic order in a metal."], "caution": "Some of these results are doubtful; see the notes after them.", "values": {"sites": {"Gd": {"Vzz_1e21_V_per_m2": -6.84, "asymmetry": 0.0, "Vzz_axis": "along c (towards a neighbouring Si)", "isotope": "155Gd", "quadrupole_coupling_size_MHz": 210, "highest_NQR_line_MHz": 105}, "Tc": {"Vzz_1e21_V_per_m2": 14.4, "asymmetry": 0.0, "isotope": "99Tc", "quadrupole_coupling_size_MHz": 44.9, "highest_NQR_line_MHz": 7.48}, "Si": {"Vzz_1e21_V_per_m2": 0.48, "asymmetry": 0.0}}}, "structure": {"origin_choice": 2, "cell": {"a": 4.358, "c": 6.37}, "sites": [["Gd", "2c", 0.25, 0.25, 0.3122], ["Tc", "2a", 0.75, 0.25, 0], ["Si", "2c", 0.25, 0.25, 0.8207]], "relaxed_in": "r²SCAN", "starting_structure": "a guess, made by putting other elements into another crystal's structure, and relaxing or resizing it with learned potentials"}, "ground_state": {"method": "r²SCAN", "program": "dft", "energy_above_hull_meV_per_atom": 39, "magnetic_order": "antiferromagnetic"}, "notes_on_the_results": {"notes": ["At Tc and Si, a coarser mesh of k-points may change the gradient by up to a quarter, or by 0.04 × 10²¹ V/m² where it is small."]}, "run_times": {"this_property": ["r²SCAN single point with electric field gradients, 2 runs (12 atoms, spin-polarised): 18 s (384 k-points) and 36 s (768 k-points) on 16 vCPUs (Intel Xeon)."]}}